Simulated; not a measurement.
{"material": "amorphous Hf₈₂Ta₁₈ oxide", "nominal_atomic_percent": {"Hf": 26.54, "O": 67.64, "Ta": 5.83}, "how_its_cells_were_made": "The learned potential PET-MAD-S 1.6 cooled 6 melts of about 102 atoms (starting temperature 4100 to 4500 K) at 91 to 99 K/ps, with its pressure corrected to DFT's, to 45% of their starting temperature, and then to 300 K in a few ps. VASP, in r²SCAN+rVV10 without spin, then relaxed each glass's atoms and volume at 0 K. Springs kept the hot anions from pairing. So fast a quench leaves more disorder than a real glass has, and the composition may really crystallise or unmix.", "cell": "Number 1 of 6. One cell's values scatter about the glass's.", "atoms_in_the_cell": {"Hf": 27, "O": 69, "Ta": 6}, "structure": {"method": "A learned potential's quench, last relaxed in r²SCAN+rVV10 by our DFT code.", "cubic_cell_side_angstrom": 10.836, "positions_angstrom": {"Hf": [[0.13, 8.39, 0.73], [4.68, 7.21, 7.24], [6.25, 4.22, 8.14], [8.46, 10.76, 4.55], [9.04, 4.91, 0.11], [3.4, 8.22, 2.68], [8.86, 2.67, 2.36], [6.58, 1.77, 10.29], [2.8, 4.01, 7.05], [8.64, 7.94, 7.32], [3.94, 2.24, 2.91], [0.7, 3.5, 4.73], [5.81, 9.99, 1.91], [0.88, 0.59, 6.61], [6.25, 7.0, 10.32], [6.37, 5.69, 2.52], [9.77, 4.47, 7.68], [1.04, 5.7, 2.1], [1.07, 2.46, 1.62], [6.52, 8.04, 4.67], [3.91, 4.44, 0.01], [3.84, 5.05, 4.33], [1.44, 5.94, 9.23], [9.11, 5.61, 4.59], [1.39, 8.84, 8.21], [7.74, 9.76, 9.94], [3.04, 0.38, 0.44]], "O": [[10.67, 2.31, 3.35], [8.19, 8.96, 5.58], [4.88, 1.0, 1.64], [2.47, 8.71, 4.49], [1.35, 1.66, 10.52], [4.98, 4.07, 2.73], [7.0, 9.75, 3.52], [7.1, 2.32, 8.36], [7.12, 0.23, 0.69], [1.24, 7.84, 10.09], [4.98, 8.62, 8.74], [6.36, 8.78, 0.32], [9.8, 3.89, 5.63], [10.07, 1.44, 1.09], [7.79, 6.85, 3.65], [8.74, 0.89, 9.69], [2.06, 5.44, 0.35], [7.54, 6.1, 0.75], [3.22, 2.84, 0.91], [4.77, 0.44, 6.78], [4.74, 8.67, 5.75], [4.56, 2.9, 7.52], [2.8, 10.05, 7.13], [6.62, 3.69, 6.17], [5.5, 6.11, 4.35], [3.77, 9.41, 1.1], [8.05, 4.75, 8.97], [0.54, 9.38, 6.21], [5.41, 5.98, 8.79], [6.4, 0.01, 8.9], [8.04, 4.42, 3.07], [5.44, 7.83, 2.66], [7.88, 1.41, 3.38], [10.17, 9.99, 3.66], [4.95, 1.06, 4.44], [7.79, 7.79, 9.2], [10.78, 5.09, 3.63], [2.61, 7.24, 7.95], [1.5, 2.5, 6.43], [5.55, 3.55, 10.04], [10.24, 6.54, 1.08], [1.16, 7.95, 2.44], [8.92, 6.0, 6.6], [6.63, 7.25, 6.65], [4.2, 5.42, 6.46], [10.55, 7.72, 8.03], [1.05, 10.21, 0.6], [4.49, 0.99, 9.91], [0.42, 10.83, 8.54], [2.92, 6.22, 2.94], [10.57, 4.02, 1.25], [9.58, 9.58, 10.81], [2.33, 1.02, 2.33], [4.01, 3.12, 5.03], [2.06, 4.89, 5.33], [10.37, 7.27, 4.74], [0.94, 4.83, 7.58], [9.75, 2.47, 7.95], [7.97, 3.13, 0.54], [8.65, 9.95, 7.97], [4.31, 9.87, 3.46], [7.27, 1.0, 6.09], [2.14, 0.46, 4.98], [9.78, 0.72, 6.06], [5.0, 5.96, 0.77], [2.8, 10.05, 9.52], [3.02, 4.59, 9.02], [10.44, 5.18, 9.56], [2.1, 3.67, 3.02]], "Ta": [[3.75, 10.35, 5.21], [8.5, 1.05, 7.65], [0.5, 8.75, 4.43], [10.63, 0.48, 10.4], [5.52, 2.15, 6.0], [4.42, 10.41, 8.54]]}}, "density": {"method": "The volume that VASP's r²SCAN+rVV10 gave after the learned potential's quench.", "known_error": "It was 4% from the measured density (root mean square) in 45 oxide glasses and dense films.", "g_per_cm3": 9.15}, "thermal_conductivity": {"method": "Calculated by the harmonic theory of Allen and Feldman, in r²SCAN+rVV10 without spin, by our plane-wave PAW DFT code. That relaxed the cell's atoms again at its volume, to 0.003 eV/Å, and found its force constants by perturbation theory, at 500 eV and Γ. They were interpolated to 4×4×4 wavevectors, with the long-ranged forces of the Born charges. A mode's diffusivity sums its couplings to the others by the heat flux, and we gave that sum's delta function a Gaussian's standard deviation of 1.1 meV, which is four spacings of the lower half of the modes. The modes have Bose–Einstein statistics, and the structure is frozen at every temperature. Anharmonicity, the long free paths of sound waves, any electrons' heat and a film's interfaces are left out.", "known_error": "It usually reads low, and it failed its check on films. For about 55 bulk oxide glasses at room temperature, it gave a median 0.8 of the measured value, and 0.65 to 1.1 for eight in ten. About a quarter of those were measured as diffusivities, which we multiplied by our own heat capacities. For 19 oxide and nitride films the median was 0.8 too, but that range was 0.5 to 1.6, and it predicted the changes between one laboratory's films no better than assuming none. In–Zn and In–Ga–Zn oxides read 0.45 to 0.75, and no oxide of Hf or Zr could be checked. Other temperatures are nearly unchecked, and the cold values can be much lower still, as Si₃N₄'s was at 100 K.", "at_300_k_w_per_m_k": 0.848, "along_x_y_and_z_at_300_k_w_per_m_k": [0.853, 0.85, 0.842], "by_temperature_w_per_m_k": {"100 K": 0.417, "150 K": 0.574, "200 K": 0.694, "250 K": 0.783, "300 K": 0.848, "400 K": 0.93, "500 K": 0.977, "600 K": 1.0}}, "dielectric_response": {"method": "Perturbation theory in r²SCAN+rVV10 by our DFT code, on a shifted 2×2×2 mesh, with the ions' part from the harmonic modes at Γ. One soft mode can dominate that part in a cell.", "known_error": "These weren't themselves checked against measurements. In 356 oxide cells both constants were a median 2% above those of a method in VASP, whose static constant erred by about 25% against measured oxides. That one was 1.6 to 1.8 times too high for five of nine films with much La or Zr, and only 0.4 to 0.6 of the four highest measured constants, those of Nb₂O₅, SrTa₂O₆, LaLuO₃ and a bismuth borate.", "electronic_dielectric_constant": 4.4, "static_dielectric_constant": 18.7, "mean_born_charges_e": {"Hf": 5.08, "O": -2.48, "Ta": 5.65}}, "run_times": ["r²SCAN+rVV10 relaxation, perturbation theory with a field and Allen–Feldman sums in our DFT code (102 atoms): 863 s on 16 vCPUs (AMD EPYC)."]}